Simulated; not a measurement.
{"formula": "SrPt2Sb2", "space_group": "P4/nmm", "property": "relaxed structure and formation energy", "method": {"name": "r²SCAN", "program": "our DFT code", "known_error": "On compounds other than oxides and halides in our tests, it missed measured formation enthalpies by 0.06 eV per atom and volumes by 1.6% on average. Its competing phases and elements may have used one too. Put on one zero, their energies agreed within 0.13 meV per atom in nine of ten, but about one magnetic run in fifty ended in another state."}, "notes": ["A learned potential took the relaxation's first steps, and DFT finished it. No distortion of lower symmetry was looked for, except any that an order of spins or orbitals brings, so the crystal may be unstable against one.", "The values with spin–orbit coupling rest on a further run, with no atom moved. All the others leave it out. In our tests on six compounds, our DFT code and VASP differed by 0.01 eV per atom on average in the coupling's effect on the formation energy.", "The hull is built from a list of measured and predicted phases of these elements, in the same method. Most of those were relaxed by a learned potential and then loosely by DFT, which in a few left the potential's cell as it was.", "In our tests the cohesive energies of 22 transition metals missed by 0.4 eV per atom on average, and a compound carries its elements' errors in proportion.", "The states at the Fermi level are averaged over about 0.1 eV.", "A label such as Pt1 counts that element's sites, in the structure's order."], "values": {"formation_energy_eV_per_atom": -0.847, "energy_above_hull_meV_per_atom": 2, "cohesive_energy_eV_per_atom": 4.5, "band_gap_eV": 0.0, "states_at_fermi_level_per_eV_per_atom": 0.51, "unenhanced_sommerfeld_coefficient_mJ_per_K2_per_mol_of_atoms": 1.19, "density_g_per_cm3": 10.24, "volume_Å3_per_atom": 23.4, "magnetic_order": "none", "formation_energy_with_spin_orbit_eV_per_atom": -0.816, "band_gap_with_spin_orbit_eV": 0.0, "states_at_fermi_level_with_spin_orbit_per_eV_per_atom": 0.5, "dimensions_of_bonding": 3, "is_polar": false, "nearest_neighbours_Å": {"Pt–Sb": 2.64, "Sr–Pt": 3.46}, "neighbours": {"Sr": "8 Pt (4 at 3.46 and 4 at 3.63 Å) and 8 Sb (4 at 3.54 and 4 at 3.61 Å) [1 more Sb at 3.86 Å]", "Pt1": "4 Sb at 2.70 Å, 4 Pt at 3.33 Å and 4 Sr at 3.46 Å", "Pt2": "5 Sb (1 at 2.64 and 4 at 2.69 Å) and 4 Sr at 3.63 Å", "Sb1": "4 Pt at 2.69 Å, 4 Sb at 3.33 Å and 4 Sr at 3.61 Å", "Sb2": "5 Pt (1 at 2.64 and 4 at 2.70 Å) and 4 Sr at 3.54 Å [1 more Sr at 3.86 Å]"}, "lowest_mixture_of_other_formulas": [{"formula": "SrPt4Sb6", "space_group": "C2/c", "share_of_atoms": 0.508, "formation_energy_eV_per_atom": -0.691, "structure_is_by_analogy": true}, {"formula": "SrPtSb", "space_group": "I4_1md", "share_of_atoms": 0.369, "formation_energy_eV_per_atom": -1.09, "structure_is_from": "Alexandria"}, {"formula": "SrPt3", "space_group": "R-3m", "share_of_atoms": 0.123, "formation_energy_eV_per_atom": -0.782, "structure_is_from": "OQMD"}], "energy_above_that_mixture_meV_per_atom": 2}, "measured": ["Measured on SrPt2Sb2 (phase not stated): Sommerfeld coefficient 1.84 mJ/(K²·mol of atoms) (polycrystal, arc-melted; structure differs from tetragonal CaBe2Ge2 type).", "Measured on SrPt2Sb2 (possible derivative of CaBe2Ge2 type, structure unresolved): Sommerfeld coefficient 1.84 mJ/(K²·mol of atoms) (polycrystal, specific heat).", "Measured on SrPt2Sb2 (phase not stated): band gap 0 eV (a metal, no gap)."], "structure": {"origin_choice": 2, "cell": {"a": 4.71, "c": 10.55}, "sites": [["Sr", "2c", 0.25, 0.25, 0.2402], ["Pt", "2a", 0.75, 0.25, 0], ["Pt", "2c", 0.25, 0.25, 0.6239], ["Sb", "2b", 0.75, 0.25, 0.5], ["Sb", "2c", 0.25, 0.25, 0.8743]], "relaxed_in": "r²SCAN", "before_relaxation": {"source": "a calculated one from the Materials Cloud three-dimensional crystals database, as copied in the data set Massive Atomic Diversity", "space_group": "P4/nmm", "origin_choice": 2, "cell": {"a": 4.665, "c": 10.523}, "sites": [["Sr", "2c", 0.25, 0.25, 0.2408], ["Pt", "2a", 0.75, 0.25, 0], ["Pt", "2c", 0.25, 0.25, 0.6263], ["Sb", "2b", 0.75, 0.25, 0.5], ["Sb", "2c", 0.25, 0.25, 0.8742]]}}, "notes_on_the_results": {"notes": ["The formation energy is relative to fcc Sr (ferromagnetic in r²SCAN, unlike the real metal; the moments lower it by about 8 meV per atom), fcc Pt and rhombohedral Sb.", "Learned potentials relaxed some other structures of this formula and put them higher, and DFT didn't calculate them. The nearest is in space group I4/mmm, and is estimated to lie about 95 meV per atom higher.", "The relaxed crystal is itself among the listed phases, one built by analogy with a form of SrPd₂Sb₂.", "No lower state came from starting with parallel or opposed spins."]}, "run_times": {"relaxation_and_ground_state": ["Our DFT code, r²SCAN single point, 8 runs (10 atoms): from 5 s (144 k-points, light settings) to 27 s (144 k-points, spin-polarised, light settings) on 4 vCPUs (AMD EPYC), summing to 91 s.", "Our DFT code, r²SCAN single point, 3 runs (20 atoms, 72 k-points, spin-polarised, light settings): 11 s each on 16 vCPUs (AMD EPYC), summing to 33 s.", "Our DFT code, r²SCAN relaxation (10 atoms, 192 k-points, 4 steps): 8 s on 16 vCPUs (AMD EPYC).", "Our DFT code, r²SCAN single point with band energies (10 atoms, 196 k-points, bands at 121 k-points): 11 s on 16 vCPUs (AMD EPYC).", "Our DFT code, r²SCAN single point with density of states (10 atoms, 72 k-points, 576-point k-mesh for the density of states): 10 s on 4 vCPUs (AMD EPYC).", "Our DFT code, r²SCAN+SOC single point with density of states (10 atoms, 72 k-points, 576-point k-mesh for the density of states): 22 s on 16 vCPUs (AMD EPYC).", "Together these used 26 vCPU-minutes."]}}